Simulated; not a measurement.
{"formula": "AgNb3O8", "space_group": "Cm", "property": "effective masses", "method": {"name": "r²SCAN without spin–orbit coupling or phonons, as the bare bands' conductivity masses, averaged over each edge's carriers at 300 K", "program": "The DFT code and BoltzTraP2 26.3.1", "known_error": "We have no test on bands as narrow as its holes', whose masses depend strongly on the functional, and whose real carriers often hop as small polarons, while in our tests the electrons' masses of 12 semiconductors were 8% off HSE06's."}, "notes": ["A carrier's mass is the harmonic mean over directions.", "The distance to the next band is the least at one k-point, among the states within 0.1 eV of the edge.", "Values are capped at 50 mₑ. A heavier mass is only rough, and the interpolation's noise can make it far too light.", "Coordinates of k are in the reciprocal axes of the conventional cell.", "The remaining notes are on the crystal's structure and ground state.", "r²SCAN puts Cu's and Ag's filled d levels too high, so such a compound's gap is typically 0.8 to 1.5 eV too narrow, and can close."], "values": {"electron_mass_mₑ": 1.2, "electron_masses_by_direction_mₑ": {"along b": 0.69, "at 12° from c": 1.2, "at 12° from the normal to the bc plane": 5.7}, "electron_density_of_states_mass_mₑ": 1.6, "effective_density_of_conduction_states_at_300_K_per_cm3": 5.1e+19, "conduction_bottom_at": "Γ", "distance_to_the_next_conduction_band_eV": 0.58, "hole_mass_mₑ": 5.9, "hole_masses_by_direction_mₑ": {"along b": 3.4, "along c": 5.1, "normal to the bc plane": "over 50"}, "hole_density_of_states_mass_mₑ": 8.1, "effective_density_of_valence_states_at_300_K_per_cm3": 5.8e+20, "valence_top_at": "near k = (0, 0.5, 0)", "distance_to_the_next_valence_band_eV": 0.22}, "structure": {"cell": {"a": 13.087, "b": 3.829, "c": 7.298, "beta": 107.48}, "sites": [["Ag", "2a", 0, 0, 0], ["Nb", "2a", 0.0363, 0, 0.5403], ["Nb", "2a", 0.2632, 0, 0.9954], ["Nb", "2a", 0.3294, 0, 0.5475], ["O", "2a", 0.1199, 0, 0.8471], ["O", "2a", 0.1866, 0, 0.543], ["O", "2a", 0.2988, 0, 0.285], ["O", "2a", 0.3621, 0, 0.8514], ["O", "2a", 0.5031, 0, 0.5785], ["O", "2a", 0.7709, 0, 0.0261], ["O", "2a", 0.8757, 0, 0.5777], ["O", "2a", 0.9921, 0, 0.289]], "relaxed_in": "r²SCAN", "starting_structure": "a calculated one from the Alexandria database"}, "ground_state": {"method": "r²SCAN", "program": "dft", "energy_above_hull_meV_per_atom": 72, "magnetic_order": "none"}, "notes_on_the_results": {"notes": ["Holes, whose edge lies at a point near k = (0, 0.5, 0): 3.35 mₑ along b, 5.06 along c and 120 normal to the bc plane, with a harmonic mean of 5.95. Their density-of-states mass, with all bands and valleys, is 8.08 mₑ. At the edge's own wavevector, the next band lies 0.29 eV lower. Among the states within 0.1 eV of the edge, that vertical distance falls to about 0.22 eV.", "The remaining notes are on the crystal's structure and ground state.", "Another structure of this formula, one built by analogy with a form of AgTa₃O₈, in space group P2_1/c, lies 72 meV per atom below the crystal.", "Another structure of this formula, a measured one (COD 7209349) in space group Ibam, lies 63 meV per atom below the crystal."]}, "run_times": {"this_property": ["r²SCAN single point with band energies, 2 runs (12 atoms, 60 k-points): 12 s (bands at 1 k-point) and 21 s (bands at 86 k-points) on 4 vCPUs (Intel Xeon).", "r²SCAN single point with band energies, 4 runs (12 atoms, 60 k-points): from 12 s (bands at 295 k-points) to 18 s (bands at 320 k-points) on 16 vCPUs, summing to 60 s.", "BoltzTraP2, band interpolation and Boltzmann transport (12 atoms, 3 bands, 600 irreducible k-points): 7 s on 4 vCPUs (Intel Xeon).", "Together these used 19 vCPU-minutes."]}}